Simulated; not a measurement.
{"formula": "SrAg2SnSe2S2", "space_group": "C2", "property": "electric field gradients and quadrupole couplings", "method": {"name": "r²SCAN+rVV10", "program": "dft", "known_error": "In our tests on 74 crystals, 83 quadrupole couplings of various elements lay typically 10% from the measured ones, and within 25% four times in five, though small ones can be far off."}, "notes": ["The gradients are for atoms at rest. Vzz is the tensor's principal value of largest size. A coupling is the size of eQVzz/h, for the isotope's tabulated quadrupole moment Q (Stone, IAEA, INDC(NDS)-0833, 2021).", "Spin–orbit coupling is left out, which can move the gradients at and beside Sn. In our tests it moved some heavy elements' by next to nothing, and Bi's in Bi₂Se₃ by over half.", "The remaining notes are on the crystal's structure and ground state.", "r²SCAN+rVV10 puts Cu's and Ag's filled d levels too high, so such a compound's gap is typically 0.6 to 1.1 eV too narrow, and can close."], "caution": "Some of these results are doubtful; see the notes after them.", "values": {"sites": {"Ag": {"Vzz_1e21_V_per_m2": -12.7, "asymmetry": 0.83}, "Sr": {"Vzz_1e21_V_per_m2": -2.25, "asymmetry": 0.03, "isotope": "87Sr", "quadrupole_coupling_size_MHz": 16.6, "highest_NQR_line_MHz": 2.76}, "Sn": {"Vzz_1e21_V_per_m2": 1.52, "asymmetry": 0.77}, "Se": {"Vzz_1e21_V_per_m2": 26.1, "asymmetry": 0.61}, "S": {"Vzz_1e21_V_per_m2": 11.2, "asymmetry": 0.7, "Vzz_axis": "towards a neighbouring Sn", "isotope": "33S", "quadrupole_coupling_size_MHz": 18.7, "highest_NQR_line_MHz": 10.1}}}, "structure": {"cell": {"a": 10.641, "b": 7.027, "c": 7.218, "beta": 132.26}, "sites": [["Ag", "4c", 0.1878, 0, 0.6705], ["Sr", "2a", 0, -0.0101, 0], ["Sn", "2b", 0, 0.5036, 0.5], ["Se", "4c", 0.1782, 0.2902, 0.8809], ["S", "4c", 0.1791, 0.6978, 0.485]], "relaxed_in": "r²SCAN+rVV10", "starting_structure": "a calculated one from the Open Quantum Materials Database"}, "ground_state": {"method": "r²SCAN+rVV10", "program": "dft", "energy_above_hull_meV_per_atom": 25, "magnetic_order": "none"}, "notes_on_the_results": {"notes": ["By Löwdin's projections, S's p orbital along the axis of Vzz holds 1.37 electrons, and the two across it 1.71 each on average. These counts move charge from anions to cations, so they compare only between sites with like neighbours, and to about 0.03 electron. In our tests such counts followed large changes of a gradient, but not always those of about 10%.", "Where the asymmetry is near 1, Vzz's sign and axis say little."]}, "run_times": {"this_property": ["r²SCAN+rVV10 single point with electric field gradients (8 atoms, 192 k-points): 32 s on 4 vCPUs (AMD EPYC).", "r²SCAN+rVV10 single point (8 atoms, 192 k-points): 39 s on 4 vCPUs (AMD EPYC).", "Together these used 4.7 vCPU-minutes."]}}